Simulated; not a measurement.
{"material": "amorphous SiO₂/largely crystalline HfO₂ with an oxide layer of 50% Dy and 50% Ra", "family": "dipole layers between amorphous silica and largely crystalline hafnia", "design": {"dopant": "Dy", "codopant": "Ra", "share": 50}, "added_cations_1e14_per_cm2": {"Dy": 3.63, "Ra": 3.63}, "method": "Learned potentials made this structure. NEP89 quenched the two films, and PET-MAD relaxed them, and then, with every mass set to 25 u, melted the middle of the stack at 5000 K, held it at 3200 K for 4.5 ps, cooled it to 1400 K in 9 ps and then to 100 K, and relaxed it. r²SCAN in our DFT code at 500 eV (PAW, Γ point, dipole correction) then relaxed it for up to 12 steps, towards 0.12 eV/Å. Atoms tagged 0 stayed where the potentials put them, and those tagged 2 moved as one body. The undoped stacks' and crystalline oxides' values were calculated beforehand in our DFT code, with the same PAW files. A threshold shift is the vacuum step of a blank, which is the same stack with a layer of HfO₂, less this stack's. The learned potential is poor for open 4f shells, so it melted Y in place of Dy, and only the DFT relaxation tells the two apart. There Dy is trivalent, with its 4f electrons held in the core, so their levels are left out of the gap.", "check_against_measurements": "This method missed its check: for six elements, differences between mean shifts were 0.32 V off, where 0.25 was allowed and predicting no change gives 0.44. That supports a large change's direction, and not its size. The other quantities are unchecked. Measured with Dy alone, in other stacks: about −0.25 V from a 1 nm cap, of which an unknown share reached the interface (Van Elshocht et al., Journal of Vacuum Science and Technology B 27, 209, 2009). No measured shift was compared for Ra.", "limits": "There is no silicon channel, gate metal or fixed charge, and the layer was put at the interface by hand. The potentials have no explicit long-range electrostatics. PET-MAD's energies favour large dipoles more than r²SCAN's do, so it probably exaggerates differences between layers. The slab's free faces can set its gap. The melt's height is fixed by an assumed volume for each oxide, which the added thickness mostly repeats.", "note": "This is one small glass. Its step scatters from glass to glass by 0.6 to 1.2 V, depending on the layer, so only the mean of many is a prediction. A state's shares are as our DFT code divides it among the atoms, and another division would give other shares.", "caution": "Some of these results are doubtful; see the notes after them.", "zero_of_the_shifts": "The blank only adds HfO₂ to HfO₂, which should shift nothing, yet its vacuum step lies 0.26 ± 0.05 V from that of the stack with no layer, for an unknown cause. So the zero of these shifts is unsure by about that much, and those from the blank were mostly more negative than the measured ones.", "threshold_shift_of_all_cells_V": {"mean": -0.805, "standard_error": 0.084, "cells": 126, "mean_from_the_stack_with_no_layer": -0.534}, "r2SCAN": {"vacuum_step_hafnia_less_silica_eV": -0.238, "slab_gap_eV": 3.829, "highest_filled_state_shares": {"Si": 0.0, "O": 0.96, "Hf": 0.04, "Ra": 0.0, "Dy": 0.0}, "lowest_empty_state_shares": {"Si": 0.04, "O": 0.63, "Hf": 0.17, "Ra": 0.11, "Dy": 0.06}, "threshold_shift_V": -1.854, "largest_force_left_eV_per_angstrom": 0.12, "dopants": {"Dy": {"effective_coordination_number": 4.95, "oxygen_bond_angstrom": 2.253, "share_of_its_oxygens_on_Si": 0.33, "share_of_its_oxygens_on_Hf": 0.6}, "Ra": {"effective_coordination_number": 6.64, "oxygen_bond_angstrom": 2.826, "share_of_its_oxygens_on_Si": 0.26, "share_of_its_oxygens_on_Hf": 0.74}}, "Si_O_Si_bridges": 45, "oxygens_on_one_Si": 6, "O_O_bonds": 0}, "structure_from_the_learned_potentials": {"cell_angstrom": [10.5, 10.5, 30.0], "elements": "Si O Si Si Si O O O O Si O O Si O O O O O Si O O Si O O Si Si O Si O Si O O O O Si O O Si O Si O O O Si Si O Si Si Si O Si O O O Si O O O O O O O O Si O O O O O Si O O O Hf Hf Hf Hf Hf Hf O Hf O Hf O O O O O Hf Hf O O O O Hf O O O Hf O O O O O Hf O O O O Hf Hf Hf Hf O O O O O O O O Hf O Hf O O O Hf O O O O Hf O O O O Hf O Hf O O Hf O Ra Ra Dy Dy Dy O O O O Dy O O Ra O O Ra O O", "tags": "111101100011101111100011001001100010010001111001001111000110010000110111121221211111212122211222211112121211212212112211112112211122112222221222111111111111111111", "positions_angstrom": [[7.548, 7.471, 12.186], [8.495, 7.467, 13.473], [5.525, 4.968, 11.903], [2.118, 6.961, 9.525], [8.864, 7.868, 6.539], [9.931, 2.792, 12.464], [1.184, 5.655, 9.643], [5.533, 2.681, 6.876], [7.373, 4.471, 6.236], [2.384, 2.802, 9.092], [6.533, 6.199, 12.255], [9.472, 4.485, 10.471], [6.296, 2.015, 11.981], [10.433, 10.126, 8.767], [4.266, 7.926, 11.925], [9.1, 1.352, 10.051], [8.432, 7.695, 10.832], [3.304, 1.733, 9.904], [7.569, 7.419, 9.458], [9.747, 3.645, 5.587], [7.304, 3.575, 8.68], [9.928, 2.061, 5.968], [6.348, 3.627, 12.264], [2.412, 6.888, 13.388], [4.35, 5.27, 8.996], [6.373, 3.944, 7.387], [1.925, 7.725, 10.93], [0.784, 9.171, 7.755], [3.167, 4.187, 8.877], [2.526, 5.237, 13.121], [0.513, 7.058, 18.341], [6.188, 0.344, 5.858], [8.029, 0.079, 7.703], [1.421, 7.861, 8.441], [0.606, 4.501, 10.619], [2.064, 2.247, 7.628], [4.922, 0.519, 8.21], [9.373, 1.533, 11.667], [10.311, 8.581, 6.618], [8.949, 4.845, 6.369], [3.718, 6.763, 9.076], [4.099, 4.945, 12.724], [8.013, 7.465, 18.478], [8.471, 4.608, 9.193], [4.695, 0.928, 9.753], [1.906, 10.106, 7.072], [2.13, 1.106, 6.495], [1.048, 0.04, 13.345], [5.07, 1.144, 6.71], [5.334, 5.141, 7.728], [5.378, 8.749, 11.087], [6.597, 8.835, 12.206], [5.892, 1.788, 10.418], [7.477, 5.834, 9.484], [7.746, 10.481, 6.097], [3.649, 1.097, 5.912], [9.071, 6.394, 5.864], [5.122, 4.972, 10.367], [7.793, 1.362, 12.22], [9.815, 1.931, 7.596], [0.899, 1.515, 5.497], [4.622, 10.065, 10.616], [9.45, 4.824, 7.926], [9.256, 0.728, 8.535], [8.181, 7.773, 8.024], [7.981, 8.925, 5.657], [1.346, 4.83, 12.056], [10.276, 0.249, 12.268], [8.751, 1.072, 5.38], [2.694, 8.096, 12.276], [6.103, 8.065, 9.787], [1.106, 3.074, 10.033], [2.715, 5.184, 18.45], [6.999, 9.094, 24.191], [1.22, 3.71, 18.546], [8.749, 6.51, 23.092], [5.247, 1.258, 23.089], [3.543, 5.131, 20.356], [5.247, 6.507, 23.093], [5.175, 0.946, 21.004], [4.904, 0.465, 17.113], [9.495, 8.162, 16.188], [9.72, 8.57, 18.146], [1.977, 6.498, 20.959], [1.746, 10.389, 24.56], [10.484, 2.144, 19.19], [0.002, 5.101, 22.613], [2.2, 3.494, 20.325], [10.498, 9.097, 24.192], [1.747, 6.508, 23.096], [10.494, 10.35, 22.608], [9.532, 5.039, 15.302], [1.834, 0.854, 20.867], [3.496, 10.346, 22.605], [10.498, 3.844, 24.194], [6.999, 2.371, 22.802], [1.745, 2.695, 24.617], [5.516, 6.508, 18.519], [6.88, 6.663, 20.15], [6.703, 6.838, 15.949], [7.352, 4.746, 19.854], [8.749, 7.946, 24.619], [10.248, 4.77, 19.488], [5.247, 10.387, 24.562], [6.92, 0.101, 20.302], [10.499, 7.627, 22.802], [0.43, 10.227, 18.018], [0.51, 9.812, 14.667], [8.746, 10.387, 24.566], [6.255, 8.068, 17.495], [8.749, 1.259, 23.091], [3.498, 9.094, 24.19], [10.461, 0.338, 20.222], [1.748, 7.948, 24.62], [8.646, 10.147, 19.124], [5.026, 6.454, 21.008], [7.0, 10.344, 22.606], [3.497, 7.62, 22.804], [6.811, 9.938, 16.642], [0.132, 8.76, 20.171], [4.405, 8.911, 17.44], [8.57, 6.687, 15.314], [10.497, 2.378, 22.799], [3.586, 1.975, 20.276], [6.362, 1.065, 18.638], [6.999, 7.621, 22.802], [8.745, 5.136, 24.563], [0.115, 6.686, 20.305], [8.669, 1.423, 20.914], [1.657, 1.489, 13.851], [5.248, 2.695, 24.616], [3.494, 5.094, 22.61], [8.792, 3.409, 19.887], [4.734, 3.603, 19.973], [6.995, 5.095, 22.608], [3.497, 2.372, 22.802], [5.246, 5.136, 24.566], [3.496, 3.843, 24.193], [8.749, 2.695, 24.619], [1.745, 1.26, 23.088], [3.539, 1.185, 18.497], [5.248, 7.946, 24.616], [6.998, 3.842, 24.191], [1.748, 5.138, 24.572], [3.377, 8.928, 20.238], [2.425, 6.982, 16.445], [8.36, 1.085, 17.433], [1.216, 0.75, 16.29], [3.832, 2.056, 14.426], [5.396, 2.061, 15.98], [8.749, 6.744, 21.006], [6.234, 8.81, 19.864], [2.24, 9.568, 12.736], [0.113, 3.295, 14.544], [3.349, 0.426, 15.769], [5.261, 1.355, 13.002], [8.156, 10.156, 14.278], [9.585, 1.548, 15.659], [8.242, 3.073, 18.091], [5.927, 4.126, 17.609], [1.326, 2.975, 16.704], [2.262, 4.378, 14.448]]}, "structure_after_r2SCAN": {"cell_angstrom": [10.5, 10.5, 30.0], "elements": "Si O Si Si Si O O O O Si O O Si O O O O O Si O O Si O O Si Si O Si O Si O O O O Si O O Si O Si O O O Si Si O Si Si Si O Si O O O Si O O O O O O O O Si O O O O O Si O O O Hf Hf Hf Hf Hf Hf O Hf O Hf O O O O O Hf Hf O O O O Hf O O O Hf O O O O O Hf O O O O Hf Hf Hf Hf O O O O O O O O Hf O Hf O O O Hf O O O O Hf O O O O Hf O Hf O O Hf O Ra Ra Dy Dy Dy O O O O Dy O O Ra O O Ra O O", "tags": "111101100011101111100011001001100010010001111001001111000110010000110111121221211111212122211222211112121211212212112211112112211122112222221222111111111111111111", "positions_angstrom": [[7.518, 7.441, 12.167], [8.44, 7.406, 13.459], [5.516, 4.929, 11.884], [2.106, 6.935, 9.516], [8.864, 7.868, 6.539], [9.867, 2.749, 12.43], [1.168, 5.629, 9.597], [5.533, 2.681, 6.876], [7.373, 4.471, 6.236], [2.384, 2.802, 9.092], [6.507, 6.171, 12.213], [9.459, 4.492, 10.466], [6.243, 1.988, 11.986], [10.433, 10.126, 8.767], [4.218, 7.913, 11.93], [9.054, 1.319, 10.045], [8.409, 7.69, 10.817], [3.285, 1.718, 9.897], [7.547, 7.421, 9.451], [9.747, 3.645, 5.587], [7.304, 3.575, 8.68], [9.928, 2.061, 5.968], [6.351, 3.601, 12.253], [2.38, 6.808, 13.398], [4.35, 5.27, 8.996], [6.373, 3.944, 7.387], [1.898, 7.65, 10.936], [0.784, 9.171, 7.755], [3.167, 4.187, 8.877], [2.514, 5.163, 13.106], [0.206, 6.928, 18.294], [6.188, 0.344, 5.858], [8.029, 0.079, 7.703], [1.421, 7.861, 8.441], [0.594, 4.484, 10.596], [2.064, 2.247, 7.628], [4.922, 0.519, 8.21], [9.3, 1.472, 11.679], [10.311, 8.581, 6.618], [8.949, 4.845, 6.369], [3.718, 6.763, 9.076], [4.082, 4.923, 12.67], [7.743, 7.357, 18.46], [8.465, 4.612, 9.192], [4.676, 0.91, 9.759], [1.906, 10.106, 7.072], [2.13, 1.106, 6.495], [0.93, -0.056, 13.359], [5.07, 1.144, 6.71], [5.334, 5.141, 7.728], [5.336, 8.718, 11.083], [6.559, 8.798, 12.188], [5.868, 1.776, 10.406], [7.465, 5.835, 9.452], [7.746, 10.481, 6.097], [3.649, 1.097, 5.912], [9.071, 6.394, 5.864], [5.138, 4.93, 10.34], [7.719, 1.304, 12.217], [9.815, 1.931, 7.596], [0.899, 1.515, 5.497], [4.588, 10.036, 10.597], [9.45, 4.824, 7.926], [9.256, 0.728, 8.535], [8.181, 7.773, 8.024], [7.981, 8.925, 5.657], [1.352, 4.793, 12.013], [10.174, 0.17, 12.266], [8.751, 1.072, 5.38], [2.64, 8.028, 12.296], [6.073, 8.051, 9.771], [1.083, 3.059, 9.995], [2.42, 5.05, 18.434], [6.666, 8.894, 24.153], [0.92, 3.608, 18.51], [8.416, 6.31, 23.054], [4.913, 1.059, 23.051], [3.216, 4.947, 20.335], [4.913, 6.308, 23.055], [4.839, 0.762, 20.958], [4.669, 0.302, 17.068], [9.24, 8.079, 16.139], [9.433, 8.45, 18.11], [1.635, 6.317, 20.921], [1.412, 10.189, 24.522], [10.15, 2.012, 19.096], [-0.332, 4.902, 22.574], [1.86, 3.311, 20.268], [10.165, 8.897, 24.153], [1.413, 6.309, 23.058], [10.161, 10.151, 22.569], [9.547, 5.001, 15.267], [1.509, 0.696, 20.826], [3.162, 10.146, 22.567], [10.165, 3.645, 24.155], [6.665, 2.172, 22.763], [1.412, 2.495, 24.579], [5.243, 6.413, 18.456], [6.56, 6.527, 20.1], [6.553, 6.646, 15.884], [7.023, 4.608, 19.805], [8.416, 7.746, 24.58], [9.926, 4.652, 19.422], [4.913, 10.187, 24.524], [6.611, -0.026, 20.245], [10.165, 7.427, 22.763], [0.096, 10.135, 17.965], [0.393, 9.714, 14.676], [8.412, 10.188, 24.528], [6.027, 7.901, 17.398], [8.415, 1.059, 23.053], [3.165, 8.895, 24.152], [10.154, 0.212, 20.164], [1.414, 7.749, 24.582], [8.341, 10.028, 19.084], [4.702, 6.282, 20.956], [6.666, 10.145, 22.568], [3.163, 7.421, 22.766], [6.592, 9.808, 16.599], [-0.193, 8.631, 20.121], [4.181, 8.762, 17.34], [8.43, 6.556, 15.27], [10.164, 2.179, 22.76], [3.261, 1.781, 20.21], [6.082, 0.95, 18.592], [6.665, 7.422, 22.764], [8.411, 4.937, 24.525], [-0.211, 6.569, 20.261], [8.354, 1.289, 20.872], [1.506, 1.403, 13.834], [4.914, 2.495, 24.578], [3.16, 4.894, 22.572], [8.468, 3.293, 19.807], [4.391, 3.417, 19.958], [6.662, 4.896, 22.57], [3.163, 2.172, 22.764], [4.912, 4.936, 24.527], [3.163, 3.643, 24.155], [8.416, 2.496, 24.581], [1.411, 1.061, 23.05], [3.235, 0.984, 18.432], [4.914, 7.746, 24.578], [6.664, 3.643, 24.153], [1.414, 4.938, 24.534], [3.168, 8.701, 20.222], [2.122, 6.895, 16.438], [8.132, 0.986, 17.396], [1.042, 0.655, 16.319], [3.671, 1.965, 14.405], [5.186, 1.916, 15.951], [8.427, 6.571, 20.976], [5.949, 8.679, 19.839], [2.136, 9.485, 12.742], [0.016, 3.181, 14.568], [3.149, 0.317, 15.695], [5.153, 1.362, 12.96], [8.069, 10.064, 14.29], [9.446, 1.489, 15.638], [7.933, 2.969, 18.011], [5.568, 3.988, 17.556], [1.15, 2.87, 16.661], [2.271, 4.242, 14.393]]}, "notes_on_the_results": {"known_limit": "Where our DFT code holds a lanthanide's 4f shell in the core, it uses pslibrary's PAW files with an added f projector. That projector was set by agreement with VASP, so a repeat in VASP isn't wholly independent. "}, "run_times": ["melt and quench of 2 cells with the learned potential PET-MAD, 64 runs (162 atoms): 3,016 to 5,166 s each on 4 vCPUs (AMD EPYC, Intel Xeon).", "r²SCAN relaxation in our DFT code, 126 runs (162 atoms): 286 to 3,027 s each on 16 vCPUs (AMD EPYC, Intel Xeon).", "HSE06 single point in our DFT code, 4 runs (162 atoms): 567 to 840 s each on 16 vCPUs (AMD EPYC)."]}